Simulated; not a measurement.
{"formula": "MgGeP2", "space_group": "I-42d", "property": "point defect", "of": {"defect": "interstitial P"}, "method": {"name": "HSE06 supercell at one k-point, with the atoms held where r²SCAN left them after a search in PBEsol, and corrected for its size", "program": "VASP 6.6.1, with our DFT code for the band gap and the permittivities, and pydefect 0.10.1 for the correction", "known_error": "This sort of defect wasn't checked systematically, but donors' levels deeper than 0.1 eV were 0.3 eV from measured ones on average, and anion vacancies' 0.5 eV."}, "notes": ["Charges from +5 to −3 were calculated, in a supercell of 48 atoms whose images lie 10.5 Å apart. There, at one mean-value k-point, away from Γ, VASP relaxed 33 defect structures with PBEsol, and then, with r²SCAN, the best at each charge that the defect held. A relaxation stops, often at its first step in the second functional, once it is predicted to gain under 4 meV more in the first or 8 meV in the second, and that gain is counted. One that runs out of steps may have up to 50 meV left. The size correction (after Kumagai and Oba) uses a static permittivity of 10.4 to 11.0 by axis.", "Each charge's spin was chosen at a k-point that splits degenerate levels, and in PBEsol unless another came close there, so a higher one may be the true one. Only its likeliest places were calculated, so a lower one may have been missed. Only the nearest neighbours are listed, so longer bonds may be left out.", "The remaining notes are on the crystal's structure and ground state.", "The gap in r²SCAN is typically 20 to 30% too narrow, by our tests."], "caution": "Some of these results are doubtful; see the notes after them.", "structure": {"cell": {"a": 5.765, "c": 10.616}, "sites": [["Mg", "4a", 0, 0, 0], ["Ge", "4b", 0, 0, 0.5], ["P", "8d", 0.2804, 0.25, 0.125]], "relaxed_in": "r²SCAN", "starting_structure": "a calculated one from the Materials Project"}, "values": {"host_band_gap_eV": 2.11, "stable_charges": [3, 1, 0, -1], "transition_levels": [{"charges": "+3/+1", "above_valence_band_eV": 0.13, "below_conduction_band_eV": 1.98}, {"charges": "+1/0", "above_valence_band_eV": 0.92, "below_conduction_band_eV": 1.19}, {"charges": "0/-1", "above_valence_band_eV": 1.12, "below_conduction_band_eV": 0.99}]}, "ground_state": {"method": "r²SCAN", "program": "our DFT code", "energy_above_hull_meV_per_atom": 4, "magnetic_order": "none"}, "notes_on_the_results": {"notes": ["VASP then ran HSE06 on seven of the defect's structures and on the perfect cell, with the atoms held. Those are the states that were stable in r²SCAN or might become so, and the hybrid hasn't tested any other charge. The valence-band top is the perfect cell's highest level, moved by r²SCAN's step from its k-point to the true top, and the gap of 2.1 eV is HSE06's by our DFT code.", "As the Fermi level rises through the gap, the defect's charge goes from +3 to +1, then 0, then −1. (+3/+1) lies 0.13 eV above the valence-band top and 1.98 eV below the conduction-band bottom. It takes more than one electron at once (negative U), and there the charge +2 lies 0.44 eV higher. (+1/0) lies 0.92 eV above the valence-band top and 1.19 eV below the conduction-band bottom. (0/−1) lies 1.12 eV above the valence-band top and 0.99 eV below the conduction-band bottom.", "Counting from the valence-band top, the study from r²SCAN's energies, in the same gap, has (+3/+1) at 0.06 eV; (+1/0) at 0.80 eV; (0/−1) at 1.13 eV.", "At a charge of −1, it has 1 P at 2.13 Å and 1 Ge at 2.23 Å, and one P atom has moved 0.7 Å away from it. At a charge of 0, with one unpaired electron and 48% of the atoms' spin on one P, it has 1 P at 2.09 Å and 1 Ge at 2.26 Å. At a charge of +1, it has 2 P at 2.12 to 2.33 Å and 1 Ge at 2.25 Å, and one Ge atom has moved 0.8 Å away from it. At a charge of +3, it has 2 P at 2.23 to 2.27 Å, 1 Ge at 2.41 Å and 1 Mg at 2.60 Å, and one P atom has moved 1.4 Å off its site.", "At a charge of +4 at least one starting structure didn't settle, or rearranged the whole cell, and is left out. That near the valence-band top, and at so high a charge, (+3/+1) may not lie in the gap at all, given the error of the correction for the cell's size.", "The charge 0 is stable by only 0.10 eV, which is within this method's error, so it may not be stable at all."]}, "run_times": {"this_property": ["Our DFT code, r²SCAN single point (8 atoms, 75 k-points): 6 s on 4 vCPUs (AMD EPYC).", "Our DFT code, HSE06 single point with band energies (8 atoms, 75 k-points, bands at 2 k-points): 31 s on 16 vCPUs (AMD EPYC).", "Our DFT code, r²SCAN single point with band energies (8 atoms, 5×5×5 k-mesh, bands at 4 k-points): 6 s on 4 vCPUs (AMD EPYC).", "Our DFT code, r²SCAN DFPT Γ-point phonons, permittivity and Born charges with their ground state (8 atoms, 5×5×5 k-mesh, further k-points of its own for the field's response): 55 s on 4 vCPUs (AMD EPYC 9R45).", "pydefect, finite-size charge corrections, 47 runs: 2 to 3 s each on 4 vCPUs, summing to 1.8 min.", "Its runs, timed or not, include those on the perfect crystal, and the semilocal search for the defect's structures."]}}